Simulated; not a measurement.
{"material": "amorphous SiO₂/largely crystalline HfO₂ with an oxide layer of 50% Ac and 50% Hg", "family": "dipole layers between amorphous silica and largely crystalline hafnia", "design": {"dopant": "Hg", "codopant": "Ac", "share": 50}, "added_cations_1e14_per_cm2": {"Ac": 3.63, "Hg": 3.63}, "method": "Learned potentials made this structure. NEP89 quenched the two films, and PET-MAD relaxed them, and then, with every mass set to 25 u, melted the middle of the stack at 5000 K, held it at 3200 K for 4.5 ps, cooled it to 1400 K in 9 ps and then to 100 K, and relaxed it. r²SCAN at 500 eV (PAW, Γ point, dipole correction) then relaxed it for up to 12 steps, towards 0.12 eV/Å. Atoms tagged 0 stayed where the potentials put them, and those tagged 2 moved as one body. The undoped stacks' and crystalline oxides' values were calculated beforehand in the DFT code, with the same PAW files. A threshold shift is the vacuum step of a blank, which is the same stack with a layer of HfO₂, less this stack's.", "check_against_measurements": "This method missed its check: for six elements, differences between mean shifts were 0.32 V off, where 0.25 was allowed and predicting no change gives 0.44. That supports a large change's direction, and not its size. The other quantities are unchecked. No measured shift was compared for Ac. No measured shift was compared for Hg.", "limits": "There is no silicon channel, gate metal or fixed charge, and the layer was put at the interface by hand. The potentials have no explicit long-range electrostatics. PET-MAD's energies favour large dipoles more than r²SCAN's do, so it probably exaggerates differences between layers. The slab's free faces can set its gap. The melt's height is fixed by an assumed volume for each oxide, which the added thickness mostly repeats.", "note": "This is one small glass. Its step scatters from glass to glass by 0.6 to 1.2 V, depending on the layer, so only the mean of many is a prediction. A state's shares are as the DFT code divides it among the atoms, and another division would give other shares.", "zero_of_the_shifts": "The blank only adds HfO₂ to HfO₂, which should shift nothing, yet its vacuum step lies 0.26 ± 0.05 V from that of the stack with no layer, for an unknown cause. So the zero of these shifts is unsure by about that much, and those from the blank were mostly more negative than the measured ones.", "r2SCAN": {"vacuum_step_hafnia_less_silica_eV": -0.231, "slab_gap_eV": 2.325, "highest_filled_state_shares": {"Si": 0.0, "O": 0.95, "Hf": 0.05, "Ac": 0.0, "Hg": 0.0}, "lowest_empty_state_shares": {"Si": 0.04, "O": 0.51, "Hf": 0.01, "Ac": 0.03, "Hg": 0.43}, "threshold_shift_V": -1.463, "largest_force_left_eV_per_angstrom": 0.233, "dopants": {"Ac": {"effective_coordination_number": 5.48, "oxygen_bond_angstrom": 2.521, "share_of_its_oxygens_on_Si": 0.39, "share_of_its_oxygens_on_Hf": 0.5}, "Hg": {"effective_coordination_number": 2.14, "oxygen_bond_angstrom": 2.042, "share_of_its_oxygens_on_Si": 0.5, "share_of_its_oxygens_on_Hf": 0.25}}, "Si_O_Si_bridges": 44, "oxygens_on_one_Si": 8, "O_O_bonds": 0}, "structure_from_the_learned_potentials": {"cell_angstrom": [10.5, 10.5, 29.0], "elements": "Si O O O O O Si O O O O O Si Si O Si O O O Si O O O Si O Si Si Si O O Si Si O Si Si Si O O O Si Si O Si O O Si O O O O O Si O Si O O O O Si O Si O Si O O O O O O O O O O O O O O O Hf Hf O O O O O Hf Hf Hf Hf O O O O O O O Hf O Hf Hf O Hf O Hf Hf O O O O O Hf O O O O O O Hf O O O Hf O O Hf Hf O Hf O O Hf O Hf Hf O Hf O O O O O O Hf Hf O Ac O O O Hg O Ac Hg Ac Hg Hg O O Ac O O O", "tags": "110111110011111110000100100001110110001000001000001010101010001011100111111222121221212111212211212222212221112112122112121111122212212211122211111111111111111111", "positions_angstrom": [[10.24, 0.878, 11.342], [2.876, 3.884, 12.567], [5.498, 1.942, 7.573], [3.69, 6.293, 12.254], [8.754, 1.452, 11.686], [3.612, 7.87, 9.83], [2.547, 6.775, 9.222], [7.225, 1.908, 16.373], [8.62, 5.064, 6.473], [3.021, 6.167, 7.779], [7.289, 2.66, 13.323], [8.022, 3.935, 11.05], [4.903, 8.712, 10.347], [7.569, 2.532, 11.759], [5.367, 4.452, 12.889], [5.558, 8.538, 13.498], [6.378, 6.014, 11.185], [2.45, 4.68, 5.57], [6.457, 4.384, 7.802], [3.416, 8.642, 6.034], [3.221, 0.674, 7.213], [8.113, 5.816, 9.12], [1.993, 8.897, 6.83], [6.089, 3.212, 6.75], [0.952, 5.524, 12.401], [8.752, 9.887, 7.095], [2.376, 6.126, 6.264], [6.188, 8.374, 7.585], [5.011, 3.895, 5.747], [3.893, 1.918, 9.707], [2.443, 5.299, 11.867], [4.848, 1.357, 10.899], [9.232, 0.253, 5.796], [7.882, 5.514, 10.71], [10.023, 6.176, 12.876], [0.744, 7.982, 7.356], [3.233, 3.182, 7.565], [9.786, 8.64, 7.267], [1.14, 7.545, 8.891], [7.53, 5.58, 7.589], [8.826, 3.444, 6.374], [0.48, 1.343, 7.413], [0.002, 1.269, 5.853], [3.533, 9.895, 5.004], [2.374, 5.525, 10.247], [3.462, 3.5, 5.966], [7.404, 2.807, 5.903], [4.726, 8.61, 6.967], [8.807, 0.345, 8.414], [3.287, 2.171, 5.059], [5.766, 6.881, 13.771], [3.953, 1.818, 8.114], [0.764, 1.181, 12.543], [2.821, 0.724, 5.606], [4.341, 1.822, 12.368], [9.991, 2.781, 5.446], [6.357, 1.917, 10.824], [9.069, 2.975, 7.916], [5.301, 6.039, 12.426], [6.768, 6.92, 7.167], [9.789, 1.638, 8.473], [0.836, 6.633, 6.426], [4.26, 3.248, 13.183], [7.237, 9.408, 6.921], [4.681, 10.282, 10.613], [0.022, 1.653, 9.913], [10.058, 9.75, 11.253], [3.229, 7.18, 5.353], [1.272, 0.677, 5.092], [9.011, 6.334, 11.573], [9.299, 5.242, 13.998], [6.061, 8.532, 9.21], [0.861, 5.359, 20.017], [8.836, 5.434, 20.262], [8.849, 3.58, 18.396], [9.968, 5.386, 23.947], [1.911, 5.392, 23.986], [7.479, 3.644, 22.178], [2.265, 1.851, 18.78], [0.763, 0.137, 23.567], [8.787, 0.149, 18.39], [10.005, 3.636, 21.99], [1.912, 8.886, 23.986], [6.418, 7.22, 18.32], [4.712, 5.398, 23.928], [10.23, 0.134, 19.853], [3.343, 8.891, 22.452], [10.214, 3.601, 19.872], [2.275, 5.341, 18.502], [3.554, 7.094, 18.334], [4.714, 1.898, 23.93], [1.706, 5.241, 16.425], [10.005, 7.138, 21.99], [4.754, 7.143, 21.97], [6.278, 10.464, 18.122], [6.081, 1.889, 19.903], [8.596, 5.394, 22.474], [3.597, 3.541, 18.287], [8.595, 1.894, 22.474], [0.763, 7.139, 23.569], [7.481, 7.146, 22.179], [6.004, 0.146, 23.562], [4.712, 8.896, 23.926], [2.23, 8.839, 18.325], [0.764, 3.638, 23.569], [2.225, 0.138, 22.169], [4.752, 3.641, 21.974], [1.105, 3.482, 18.358], [8.954, 7.361, 18.336], [3.575, 5.34, 20.262], [6.005, 3.645, 23.561], [0.859, 1.856, 20.255], [3.59, 8.954, 20.203], [7.152, 5.396, 23.991], [3.587, 1.827, 20.324], [2.227, 3.641, 22.172], [9.968, 8.894, 23.946], [7.542, 8.907, 18.788], [6.357, 3.755, 18.132], [1.914, 1.888, 23.986], [6.119, 8.916, 20.197], [6.005, 7.146, 23.559], [6.079, 5.4, 20.031], [8.153, 5.576, 16.589], [4.936, 7.137, 19.804], [7.6, 5.437, 18.545], [1.039, 7.058, 18.226], [3.344, 1.891, 22.454], [7.155, 1.897, 23.996], [7.477, 0.148, 22.18], [4.981, 3.689, 19.763], [7.152, 8.897, 23.992], [3.343, 5.393, 22.454], [4.937, 0.092, 19.797], [2.224, 7.141, 22.167], [8.595, 8.897, 22.473], [8.836, 8.916, 20.377], [8.817, 1.88, 20.314], [4.4, 9.324, 14.291], [4.752, 0.144, 21.973], [9.972, 1.888, 23.943], [10.003, 0.134, 21.987], [10.262, 7.138, 19.874], [7.571, 1.952, 18.539], [3.668, 0.24, 18.158], [7.071, 4.146, 15.118], [1.908, 8.773, 16.371], [1.119, 0.225, 18.318], [0.849, 8.867, 19.955], [10.145, 2.707, 14.149], [2.472, 1.287, 15.621], [1.438, 9.906, 14.356], [1.955, 3.301, 15.788], [10.249, 6.799, 16.067], [8.566, 9.294, 12.566], [8.617, 0.545, 15.723], [6.935, 9.33, 13.795], [10.441, 7.554, 13.612], [4.8, 0.722, 15.948], [5.341, 8.263, 11.853], [4.552, 2.941, 14.735], [9.787, 9.534, 15.246]]}, "structure_after_r2SCAN": {"cell_angstrom": [10.5, 10.5, 29.0], "elements": "Si O O O O O Si O O O O O Si Si O Si O O O Si O O O Si O Si Si Si O O Si Si O Si Si Si O O O Si Si O Si O O Si O O O O O Si O Si O O O O Si O Si O Si O O O O O O O O O O O O O O O Hf Hf O O O O O Hf Hf Hf Hf O O O O O O O Hf O Hf Hf O Hf O Hf Hf O O O O O Hf O O O O O O Hf O O O Hf O O Hf Hf O Hf O O Hf O Hf Hf O Hf O O O O O O Hf Hf O Ac O O O Hg O Ac Hg Ac Hg Hg O O Ac O O O", "tags": "110111110011111110000100100001110110001000001000001010101010001011100111111222121221212111212211212222212221112112122112121111122212212211122211111111111111111111", "positions_angstrom": [[9.991, 0.88, 11.296], [2.568, 3.744, 12.387], [5.498, 1.942, 7.573], [3.565, 6.127, 12.126], [8.423, 1.242, 11.373], [3.57, 7.787, 9.826], [2.505, 6.737, 9.192], [6.738, 1.703, 16.133], [8.62, 5.064, 6.473], [3.021, 6.167, 7.779], [7.391, 2.695, 13.24], [7.953, 3.798, 10.876], [4.869, 8.613, 10.324], [7.405, 2.468, 11.666], [5.104, 4.153, 12.656], [5.47, 8.241, 13.43], [6.21, 5.772, 11.038], [2.45, 4.68, 5.57], [6.457, 4.384, 7.802], [3.416, 8.642, 6.034], [3.221, 0.674, 7.213], [8.114, 5.801, 9.1], [1.993, 8.897, 6.83], [6.089, 3.212, 6.75], [0.832, 5.588, 12.109], [8.752, 9.887, 7.095], [2.376, 6.126, 6.264], [6.188, 8.374, 7.585], [5.011, 3.895, 5.747], [3.755, 1.83, 9.688], [2.313, 5.192, 11.679], [4.641, 1.235, 10.901], [9.232, 0.253, 5.796], [7.751, 5.387, 10.623], [9.932, 6.126, 12.714], [0.744, 7.982, 7.356], [3.233, 3.182, 7.565], [9.786, 8.64, 7.267], [1.11, 7.534, 8.892], [7.53, 5.58, 7.589], [8.826, 3.444, 6.374], [0.48, 1.343, 7.413], [0.002, 1.269, 5.853], [3.533, 9.895, 5.004], [2.314, 5.392, 10.075], [3.462, 3.5, 5.966], [7.404, 2.807, 5.903], [4.726, 8.61, 6.967], [8.807, 0.345, 8.414], [3.287, 2.171, 5.059], [5.616, 6.557, 13.641], [3.953, 1.818, 8.114], [0.288, 1.43, 12.619], [2.821, 0.724, 5.606], [3.992, 1.608, 12.336], [9.991, 2.781, 5.446], [6.075, 1.941, 10.888], [9.069, 2.975, 7.916], [5.149, 5.76, 12.282], [6.768, 6.92, 7.167], [9.789, 1.638, 8.473], [0.836, 6.633, 6.426], [3.91, 3.075, 13.058], [7.237, 9.408, 6.921], [4.573, 10.166, 10.606], [-0.026, 1.666, 9.94], [10.126, 9.779, 11.405], [3.229, 7.18, 5.353], [1.272, 0.677, 5.092], [8.779, 6.231, 11.567], [9.424, 5.032, 13.852], [6.044, 8.5, 9.203], [0.276, 5.289, 19.74], [8.252, 5.368, 19.97], [8.258, 3.501, 18.113], [9.352, 5.308, 23.658], [1.295, 5.314, 23.697], [6.863, 3.566, 21.889], [1.656, 1.774, 18.512], [0.147, 0.058, 23.278], [8.193, 0.053, 18.105], [9.389, 3.558, 21.7], [1.296, 8.808, 23.697], [5.836, 7.151, 18.046], [4.096, 5.32, 23.639], [9.636, 0.054, 19.582], [2.727, 8.813, 22.162], [9.632, 3.535, 19.592], [1.707, 5.281, 18.253], [2.985, 7.012, 18.075], [4.098, 1.819, 23.64], [1.214, 5.178, 16.163], [9.389, 7.06, 21.701], [4.138, 7.065, 21.68], [5.669, 10.37, 17.873], [5.484, 1.828, 19.601], [7.98, 5.316, 22.185], [3.009, 3.477, 17.998], [7.979, 1.816, 22.185], [0.147, 7.061, 23.279], [6.865, 7.068, 21.889], [5.388, 0.068, 23.272], [4.097, 8.817, 23.636], [1.685, 8.791, 18.137], [0.148, 3.56, 23.28], [1.609, 0.06, 21.879], [4.137, 3.563, 21.684], [0.511, 3.409, 18.072], [8.378, 7.3, 18.07], [2.995, 5.257, 19.972], [5.389, 3.567, 23.272], [0.26, 1.785, 19.973], [2.995, 8.876, 19.915], [6.537, 5.318, 23.702], [2.995, 1.762, 20.034], [1.611, 3.563, 21.882], [9.352, 8.816, 23.657], [6.942, 8.825, 18.542], [5.787, 3.692, 17.776], [1.299, 1.809, 23.697], [5.522, 8.836, 19.944], [5.389, 7.068, 23.269], [5.505, 5.307, 19.727], [7.631, 5.526, 16.314], [4.36, 7.051, 19.534], [7.038, 5.391, 18.28], [0.482, 7.015, 17.975], [2.728, 1.812, 22.165], [6.54, 1.819, 23.707], [6.861, 0.069, 21.89], [4.388, 3.615, 19.476], [6.537, 8.819, 23.703], [2.727, 5.315, 22.165], [4.344, 0.023, 19.558], [1.608, 7.063, 21.878], [7.979, 8.818, 22.183], [8.249, 8.837, 20.097], [8.222, 1.792, 20.017], [4.291, 9.039, 14.158], [4.136, 0.066, 21.684], [9.357, 1.81, 23.653], [9.387, 0.056, 21.698], [9.679, 7.074, 19.621], [7.01, 1.869, 18.297], [3.069, 0.157, 17.926], [6.431, 3.975, 15.13], [1.523, 8.732, 16.138], [0.525, 0.138, 18.053], [0.266, 8.802, 19.716], [10.065, 3.164, 13.372], [1.98, 1.28, 15.336], [1.174, 9.767, 14.12], [1.59, 3.269, 15.596], [9.73, 6.866, 15.915], [8.497, 9.164, 12.563], [8.184, 0.439, 15.493], [6.889, 8.915, 13.786], [10.212, 7.505, 13.454], [4.332, 0.466, 15.826], [5.327, 8.096, 11.776], [4.146, 2.853, 14.614], [9.479, 9.602, 14.908]]}, "run_times": ["melt and quench of 2 cells with the learned potential PET-MAD, 64 runs (162 atoms): 2,187 to 12,971 s each on 4 vCPUs (AMD EPYC, Intel Xeon).", "r²SCAN relaxation, 117 runs (162 atoms): 395 to 4,771 s each on 16 vCPUs (AMD EPYC, Intel Xeon).", "HSE06 single point (162 atoms): 1,364 s on 16 vCPUs (AMD EPYC)."]}